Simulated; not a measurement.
{"material": "amorphous Hf₄₄Zr₃₈Y₁₈ oxide", "nominal_atomic_percent": {"Hf": 15.12, "O": 65.64, "Y": 6.19, "Zr": 13.06}, "how_its_cells_were_made": "The learned potential PET-MAD-S 1.6 cooled 6 melts of about 99 atoms (starting temperature 4000 to 4500 K) at 95 to 290 K/ps, with its pressure corrected to DFT's, to 45% of their starting temperature, and then to 300 K in a few ps. VASP, in r²SCAN+rVV10 without spin, then relaxed each glass's atoms and volume at 0 K. Springs kept the hot anions from pairing. So fast a quench leaves more disorder than a real glass has, and the composition may really crystallise or unmix.", "cell": "Number 3 of 6. One cell's values scatter about the glass's.", "atoms_in_the_cell": {"Hf": 15, "O": 65, "Y": 6, "Zr": 13}, "structure": {"method": "A learned potential's quench, last relaxed in r²SCAN+rVV10 by our DFT code.", "cubic_cell_side_angstrom": 10.755, "positions_angstrom": {"Hf": [[0.25, 8.08, 2.25], [10.23, 6.98, 5.19], [8.75, 3.7, 4.87], [10.09, 10.09, 10.25], [1.18, 7.2, 8.12], [3.36, 0.91, 7.08], [0.99, 4.8, 2.76], [2.63, 4.06, 8.16], [6.55, 1.16, 3.46], [10.03, 1.33, 2.71], [7.71, 2.3, 9.7], [5.46, 9.09, 5.68], [2.47, 9.95, 9.56], [2.54, 6.88, 0.48], [5.5, 6.8, 2.08]], "O": [[10.27, 0.26, 7.05], [6.68, 0.66, 10.44], [2.97, 7.88, 9.33], [10.51, 0.89, 4.58], [8.97, 3.03, 2.96], [5.29, 2.64, 4.31], [7.38, 6.03, 1.09], [8.97, 3.72, 8.52], [0.53, 8.83, 9.18], [1.21, 6.72, 3.74], [5.12, 6.85, 6.37], [7.78, 1.82, 5.11], [2.15, 10.09, 7.4], [7.42, 4.84, 3.75], [3.14, 0.16, 0.61], [6.36, 7.66, 3.99], [9.49, 8.8, 1.08], [5.1, 0.42, 6.23], [6.59, 8.36, 1.42], [8.31, 0.35, 2.64], [4.55, 6.41, 0.16], [3.08, 3.1, 9.88], [8.39, 9.32, 9.52], [7.4, 1.41, 7.84], [10.18, 2.98, 6.18], [8.32, 6.59, 5.9], [4.25, 5.12, 8.81], [1.1, 0.66, 9.51], [2.79, 5.05, 1.71], [9.67, 9.14, 5.29], [9.4, 1.2, 9.65], [1.47, 5.83, 9.66], [1.13, 7.97, 6.11], [5.44, 4.67, 1.84], [4.05, 2.91, 7.18], [1.68, 2.34, 7.16], [5.08, 0.18, 2.45], [2.33, 0.81, 5.19], [0.53, 6.3, 1.27], [5.9, 3.13, 10.17], [4.73, 8.93, 7.55], [0.71, 3.47, 9.19], [8.65, 3.63, 0.24], [1.72, 8.72, 0.86], [0.33, 3.77, 1.12], [0.09, 0.5, 1.14], [2.41, 5.84, 7.07], [10.38, 6.22, 7.27], [6.54, 2.28, 1.81], [10.33, 4.91, 4.4], [4.09, 0.41, 8.98], [5.88, 8.41, 9.78], [7.31, 9.38, 6.86], [2.39, 4.17, 4.38], [3.74, 8.86, 4.71], [1.07, 2.53, 3.02], [7.3, 4.34, 6.35], [6.88, 10.16, 4.52], [1.09, 9.46, 3.54], [3.81, 2.65, 1.51], [9.25, 6.35, 9.68], [9.46, 7.41, 3.37], [6.89, 6.4, 8.7], [3.69, 7.68, 2.16], [4.69, 5.66, 3.98]], "Y": [[7.94, 8.92, 2.96], [6.29, 10.19, 8.63], [6.05, 2.51, 6.49], [1.67, 2.06, 0.48], [3.14, 9.72, 2.65], [3.01, 6.75, 5.1]], "Zr": [[8.49, 10.66, 6.02], [4.09, 3.82, 3.21], [10.49, 2.07, 8.08], [1.16, 2.48, 5.08], [8.48, 5.6, 7.82], [7.66, 7.65, 10.44], [7.49, 4.12, 1.8], [0.87, 10.0, 5.64], [4.9, 7.13, 8.57], [10.39, 4.78, 10.31], [4.43, 4.32, 10.73], [5.0, 1.17, 0.64], [6.48, 6.0, 5.15]]}}, "density": {"method": "The volume that VASP's r²SCAN+rVV10 gave after the learned potential's quench.", "known_error": "It was 4% from the measured density (root mean square) in 45 oxide glasses and dense films.", "g_per_cm3": 7.26}, "thermal_conductivity": {"method": "Calculated by the harmonic theory of Allen and Feldman, in r²SCAN+rVV10 without spin, by our plane-wave PAW DFT code. That relaxed the cell's atoms again at its volume, to 0.003 eV/Å, and found its force constants by perturbation theory, at 500 eV and Γ. They were interpolated to 4×4×4 wavevectors, with the long-ranged forces of the Born charges. A mode's diffusivity sums its couplings to the others by the heat flux, and we gave that sum's delta function a Gaussian's standard deviation of 1.1 meV, which is four spacings of the lower half of the modes. The modes have Bose–Einstein statistics, and the structure is frozen at every temperature. Anharmonicity, the long free paths of sound waves, any electrons' heat and a film's interfaces are left out.", "known_error": "It usually reads low, and it failed its check on films. For about 55 bulk oxide glasses at room temperature, it gave a median 0.8 of the measured value, and 0.65 to 1.1 for eight in ten. About a quarter of those were measured as diffusivities, which we multiplied by our own heat capacities. For 19 oxide and nitride films the median was 0.8 too, but that range was 0.5 to 1.6, and it predicted the changes between one laboratory's films no better than assuming none. In–Zn and In–Ga–Zn oxides read 0.45 to 0.75, and no oxide of Hf or Zr could be checked. Other temperatures are nearly unchecked, and the cold values can be much lower still, as Si₃N₄'s was at 100 K.", "at_300_k_w_per_m_k": 0.917, "along_x_y_and_z_at_300_k_w_per_m_k": [0.929, 0.879, 0.944], "by_temperature_w_per_m_k": {"100 K": 0.438, "150 K": 0.623, "200 K": 0.757, "250 K": 0.852, "300 K": 0.917, "400 K": 0.997, "500 K": 1.04, "600 K": 1.07}}, "dielectric_response": {"method": "Perturbation theory in r²SCAN+rVV10 by our DFT code, on a shifted 2×2×2 mesh, with the ions' part from the harmonic modes at Γ. One soft mode can dominate that part in a cell.", "known_error": "These weren't themselves checked against measurements. In 356 oxide cells both constants were a median 2% above those of a method in VASP, whose static constant erred by about 25% against measured oxides. That one was 1.6 to 1.8 times too high for five of nine films with much La or Zr, and only 0.4 to 0.6 of the four highest measured constants, those of Nb₂O₅, SrTa₂O₆, LaLuO₃ and a bismuth borate.", "electronic_dielectric_constant": 4.46, "static_dielectric_constant": 21.9, "mean_born_charges_e": {"Hf": 5.0, "O": -2.53, "Y": 3.94, "Zr": 5.08}}, "notes_on_the_results": {"remarks": ["3 of the 6 melts showed Bragg peaks at first, and ended amorphous only when cooled again, faster."]}, "run_times": ["r²SCAN+rVV10 relaxation, perturbation theory with a field and Allen–Feldman sums in our DFT code (99 atoms): 609 s on 16 vCPUs (AMD EPYC)."]}